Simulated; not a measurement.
{"formula": "AgScP2O7", "space_group": "C2", "property": "band gap", "method": {"name": "HSE06, without phonons or spin–orbit coupling, but for the values that name the coupling", "program": "dft", "known_error": "In our tests on crystals other than halides to which it gave 4 to 6 eV, HSE06 missed 14 measured band gaps by 0.4 eV on average, nearly always too narrow, and 28 edges of absorption by as much, either way."}, "notes": ["HSE06's band edges were sought on its k-mesh, at points where the ground state's bands lie at or near their edges, and where its own levels pointed to a narrower gap. So a place that symmetry doesn't fix is usually taken from those bands, and is only rough.", "Coordinates of k are in the reciprocal axes of the conventional cell."], "structure": {"cell": {"a": 6.813, "b": 8.518, "c": 4.669, "beta": 100.95}, "sites": [["Ag", "2a", 0, 0, 0], ["Sc", "2a", 0, 0.6177, 0], ["P", "4c", 0.2007, 0.2852, 0.417], ["O", "2b", 0, 0.212, 0.5], ["O", "4c", 0.1481, 0.7913, 0.2994], ["O", "4c", 0.1498, 0.443, 0.2728], ["O", "4c", 0.2385, 0.6635, 0.7899]], "relaxed_in": "r²SCAN", "starting_structure": "a calculated one from the Open Quantum Materials Database"}, "values": {"band_gap_eV": 4.96, "gap_type": "indirect", "valence_top_at": "zone-boundary point k = (0, 0, 0.5)", "conduction_bottom_at": "Γ", "least_direct_gap_eV": 5.36, "least_direct_gap_at": "near k = (0.7, 0, 0.1)", "band_gap_with_spin_orbit_eV": 4.93}, "ground_state": {"method": "r²SCAN", "program": "dft", "energy_above_hull_meV_per_atom": 15, "band_gap_eV": 3.59, "magnetic_order": "none"}, "notes_on_the_results": {"notes": ["The gap with spin–orbit coupling is HSE06's, less the 0.03 eV that the coupling takes from the gap in r²SCAN on this structure.", "The remaining notes are on the crystal's structure and ground state.", "The crystal lies 15 meV per atom above another structure of this formula, one built by analogy with a form of AgInP₂O₇, in space group P2_1/c."]}, "run_times": {"this_property": ["HSE06 single point with band energies (11 atoms, 48 k-points, bands at 6 k-points): 13 s on 16 vCPUs (AMD EPYC).", "r²SCAN+SOC single point with band energies (11 atoms, 75 k-points, with a search for the band edges over many further k-points): 20 s on 16 vCPUs (AMD EPYC).", "Together these used 8.8 vCPU-minutes.", "Of these, the runs added for a study of the band edges with spin–orbit coupling (methods run: r²SCAN+SOC) used 5.3 vCPU-minutes.", "A calculation may also rest on runs that weren't added for it."]}}